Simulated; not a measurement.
{"formula": "PdPtAgB", "space_group": "R3m", "property": "electric field gradients and quadrupole couplings", "method": {"name": "r²SCAN", "program": "our DFT code", "known_error": "These runs use's own PAW data, which differ from the ground state's."}, "notes": ["The gradients are for atoms at rest. Vzz is the tensor's principal value of largest size. A coupling is the size of eQVzz/h, for the isotope's tabulated quadrupole moment Q (Stone, IAEA, INDC(NDS)-0833, 2021).", "Spin–orbit coupling is left out, which can move the gradients at and beside Pt. In our tests it moved some heavy elements' by next to nothing, and Bi's in Bi₂Se₃ by over half.", "We haven't compared a gradient at Pt with measurement, so the known error doesn't cover it."], "caution": "Some of these results are doubtful; see the notes after them.", "structure": {"cell": {"a": 3.138, "c": 20.183}, "sites": [["Pd", "3a", 0, 0, 0], ["Pt", "3a", 0, 0, 0.2209], ["Ag", "3a", 0, 0, 0.7756], ["B", "3a", 0, 0, 0.6059]], "relaxed_in": "r²SCAN", "starting_structure": "a calculated one from the Alexandria database"}, "values": {"sites": {"Pd": {"Vzz_1e21_V_per_m2": -2.69, "asymmetry": 0.0, "isotope": "105Pd", "quadrupole_coupling_size_MHz": 42.9, "highest_NQR_line_MHz": 12.9}, "Pt": {"Vzz_1e21_V_per_m2": -7.3, "asymmetry": 0.0, "Vzz_axis": "along c"}, "Ag": {"Vzz_1e21_V_per_m2": -5.7, "asymmetry": 0.0}, "B": {"Vzz_1e21_V_per_m2": 0.37, "asymmetry": 0.0, "isotope": "11B", "quadrupole_coupling_size_MHz": 0.361, "highest_NQR_line_MHz": 0.18}}}, "ground_state": {"method": "r²SCAN", "program": "our DFT code", "energy_above_hull_meV_per_atom": 80, "magnetic_order": "none"}, "notes_on_the_results": {"notes": ["By Löwdin's projections in our DFT code, Pt's d orbitals hold 8.89 electrons, and dxy + dx²−y² − (dxz + dyz)/2 − dz² is −0.10, with z along the axis of Vzz. These counts move charge from anions to cations, so they compare only between sites with like neighbours, and to about 0.03 electron. A positive imbalance makes Vzz more positive, but uneven p orbitals, which aren't counted, often outweigh it.", "The gradient at Pd and Pt is what is left of large parts that cancel. In our repeats of gradients over 0.3 × 10²¹ V/m² that passed our other checks, our DFT code's and VASP's sizes differed by over a quarter at 3 of 36 sites of Pd.", "At Pd, Ag and B, a coarser mesh of k-points may change the gradient by up to a quarter, or by 0.04 × 10²¹ V/m² where it is small."]}, "run_times": {"this_property": ["Our DFT code, r²SCAN single point with electric field gradients (4 atoms, 19,494 k-points): 91 s on 4 vCPUs (Intel Xeon).", "Our DFT code, r²SCAN single point with electric field gradients on a coarser k-mesh as a check (4 atoms, 8,788 k-points): 81 s on 4 vCPUs (Intel Xeon).", "Our DFT code, r²SCAN single point (4 atoms, 4,624 k-points): 40 s on 4 vCPUs (AMD EPYC).", "Together these used 14 vCPU-minutes."]}}